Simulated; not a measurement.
{"step": "Al(N(CH3)2)2* → Al(N(CH3)2)* + N(CH3)2*", "face": "Ni₂Al₃(10-11)", "about": "Part of a network of reactions for the thermal atomic layer deposition of Ni2Al3 on itself. The slab was cut from the crystal at rev-vdW-DF2's lattice (a = 4.023, c = 4.895 Å), and is 8.5 Å thick, with its lowest 56% of atoms held and Al outermost. In rev-vdW-DF2 it had the lowest surface energy of 27 endings of 9 low-index faces that aren't polar, each in its smallest cell, at chemical potentials midway between those of the film's equilibria with its two neighbouring solids. In rev-vdW-DF2's tests of this slab with Cl, CO and an adatom, a finer k-mesh than the energies' moved an energy of adsorption by up to 0.01 eV (0.9%), a wider cell (where the site was the same) by 0.01 eV (0.9%), and more held layers by 0.04 eV (2.9%), where the percentages are of those energies' mean size.", "method": "Plane-wave PAW DFT in our DFT code. rev-vdW-DF2 made the structures and vibrations, from starts that learned potentials proposed, and r²SCAN+rVV10, optB88-vdW and RPBE are single points on those structures. optB88-vdW is close kin to rev-vdW-DF2, so their agreement shows little, and RPBE has no dispersion, so it binds large fragments too weakly. A star marks what is adsorbed. Each fragment is alone in its cell on a clean face, where a film that grows is crowded and rough. Energies are electronic, with no zero-point energy unless they say so. The slab is Al60Ni30, with its lowest 50 atoms held, in a cell of 1.21 nm² by 27.5 Å, with a dipole correction. Its k-mesh is 2×2 shifted for structures and 3×3 for energies, which are extrapolated from a Gaussian smearing of 0.2 eV. Each energy had a search for lower electronic states. rev-vdW-DF2's also tested for a magnet, and the other methods have spin only where it found one. Wavenumbers are with the slab held still, so by the reduced mass the stretch of a bond to one of its atoms is too low, by up to about half where that atom is much the lighter. Reactants and products are each at their lowest found, and apart, from runs that aren't among those timed here. Atoms count as bonded within 1.22 times the sum of their covalent radii plus 0.1 Å, and hollows of different stacking aren't told apart.", "search": "The learned potential PET-MAD began 18 scans and 40 guesses with the bonds half made, and refined the lowest, which it also tried at 24 other places. Another learned potential climbed from 32 copies of the lowest tops. DFT tried 3 of the lowest paths, and a lower one may exist. Moves between sites and conformers are taken to be faster than the step. One calculator jumped between all these structures, which is the likely cause of any warning on its trajectory's energy.", "known_errors": ["Against 15 barriers of small molecules on Ru, Rh, Ir and NiAl, derived from measurements (three are those of functionals that match molecular beams, one of them RPBE), the mean absolute error was 0.41 eV (46% of the mean size) in rev-vdW-DF2, 0.50 (55%) in r²SCAN+rVV10, 0.35 (39%) in optB88-vdW and 0.16 (18%) in RPBE. On average rev-vdW-DF2 put the 7 from the gas 0.56 eV (77%) too low, the 5 splittings on the surface 0.29 eV (31%) too low and the 3 recombinations 0.28 eV (22%) too high. In rev-vdW-DF2, 29 differences between them of over 0.2 eV (0.87 on average) were 58% off, and 86% had the right sign. So rev-vdW-DF2 missed our pass mark (0.2 eV and 25%, with differences under 50% off and 85% right in sign). RPBE met it. Trends between faces are barely tested. No measured case had a halogen, a precursor or a large ligand, or was on Mo or a silicide.", "In all 26 whole reactions that were checked against tabulated enthalpies (of metal halides, carbonyls and RuO₄), all four methods put the way from the gaseous precursor to the film too far uphill, by a mean 1.6 to 1.9 eV a molecule (47% to 57% of the mean size). Their spread doesn't show this error, and how it's shared among the steps is unknown.", "A random 162 steps were searched again on PET-MAD alone, about three times as hard and from another seed. In rev-vdW-DF2 its top was over 0.1 eV lower (about 14% of a typical barrier) in 24, and that much higher in 11. Only 10 of the lower ones were converged saddles that lead to the products, and those were at most 0.5 eV lower.", "As a test of the program alone, VASP made r²SCAN+rVV10 single points on the same structures for 1099 steps of smaller fragments without spin. Its barriers differed from our DFT code's by a mean 0.004 eV (0.6% of their mean size), and by at most 0.03."], "outcome": "The top is a saddle that was converged on DFT's forces, with a negative curvature along its mode. DFT relaxations from its two sides gave the structures before and after it. Those could stop at 0.05 eV/Å, so either may be a shelf and no true minimum.", "top_above_the_reactants_eV": {"rev-vdW-DF2": 0.71, "r²SCAN+rVV10": 0.87, "optB88-vdW": 0.68, "RPBE": 0.73, "range": "0.19 eV, 25% of their mean size (0.19 eV without RPBE)"}, "reaction_energy_eV": {"rev-vdW-DF2": -0.12, "r²SCAN+rVV10": -0.09, "optB88-vdW": -0.11, "RPBE": -0.24, "range": "0.15 eV, 107% of their mean size (0.03 eV without RPBE)", "signs": "agree"}, "rates": {"about": "By transition-state theory, at kT/h over the highest in free energy of the top and the two sides, with no tunnelling, diffusion or count of equivalent paths. Where two fragments meet, a constant is per site, and is to be multiplied by both coverages. The adsorbate's atoms vibrate harmonically on a rigid slab, with imaginary modes and those under 50 cm⁻¹ raised to that, which understates the entropy of what is loosely bound.", "°C": [200, 300, 400], "forward": {"rev-vdW-DF2_zero_point_change_to_the_top_eV": -0.09, "rev-vdW-DF2_prefactor_over_the_top_at_300_°C_per_s": "3.5e+13", "log10_rate_constant_per_s": {"rev-vdW-DF2": [6.9, 8.1, 9.0], "r²SCAN+rVV10": [5.1, 6.7, 7.8], "optB88-vdW": [7.1, 8.3, 9.2], "RPBE": [6.7, 8.0, 8.8], "range": [2.0, 1.6, 1.4], "range_without_RPBE": [2.0, 1.6, 1.4]}}, "backward": {"rev-vdW-DF2_zero_point_change_to_the_top_eV": -0.06, "rev-vdW-DF2_prefactor_over_the_top_at_300_°C_per_s": "1.6e+13", "log10_rate_constant_per_s": {"rev-vdW-DF2": [5.1, 6.5, 7.6], "r²SCAN+rVV10": [3.7, 5.4, 6.6], "optB88-vdW": [5.3, 6.8, 7.8], "RPBE": [3.6, 5.3, 6.5], "range": [1.7, 1.5, 1.3], "range_without_RPBE": [1.6, 1.4, 1.2]}}}, "in_rev-vdW-DF2": {"apart": {"Al(N(CH3)2)2*": "Al to 3 Al and 1 Ni; N to 1 Al (×2)", "Al(N(CH3)2)*": "Al to 4 Al; N to 1 Al", "N(CH3)2*": "N to 2 Al"}, "along_the_path": {"before": {"eV_against_the_top_on_the_structures_mesh": -0.71, "parting_Al1–N15_Å": 1.94, "bonded": "Al to 4 Al; N to 1 Al (×2)"}, "top": {"eV_against_the_top_on_the_structures_mesh": 0.0, "parting_Al1–N15_Å": 2.97, "bonded": "Al to 4 Al; N to 1 Al (×2)"}, "after": {"eV_against_the_top_on_the_structures_mesh": -0.56, "parting_Al1–N15_Å": 3.64, "bonded": "Al to 4 Al; N to 1 Al; N to 2 Al"}}, "at_the_top": {"bonds_to_the_slab_Å": {"Al1–Al(s)": [2.71, 2.73, 2.76, 2.94], "N6–Al(s)": [1.97], "N15–Al(s)": [1.88]}, "own_bonds_Å": {"Al1–N6": 2.06, "C2–N6": 1.47, "N6–C7": 1.47, "C11–N15": 1.46, "N15–C16": 1.45}, "bader_charge_e": -1.26, "bader_charges_e": {"Al1": 0.55, "C2": 0.29, "N6": -1.51, "C7": 0.29, "C11": 0.32, "N15": -1.38, "C16": 0.33}, "work_function_eV": {"clean": 3.87, "with_it": 3.6}, "largest_move_of_a_slab_atom_Å": 0.52, "wavenumbers_cm-1": "95i 84 89 105 114 123 137 182 194 198 209 226 241 241 265 268 282 302 389 473 485 896 933 1021 1032 1056 1064 1103 1104 1118 1128 1204 1214 1372 1374 1390 1396 1398 1409 1415 1426 1430 1433 1443 1446 2836 2839 2848 2853 2870 2881 2901 2919 2922 2953 2977 2979", "structure_Å": "Al1 0.00 0.00 2.12; C2 -2.36 -1.67 2.75; H3 -2.92 -0.82 2.32; H4 -2.95 -2.60 2.60; H5 -2.27 -1.51 3.84; N6 -1.03 -1.78 2.12; C7 -0.30 -2.88 2.76; H8 -0.20 -2.71 3.84; H9 -0.82 -3.85 2.61; H10 0.72 -2.95 2.34; C11 2.84 1.57 2.85; H12 3.30 0.75 2.28; H13 3.64 2.25 3.21; H14 2.36 1.12 3.74; N15 1.88 2.30 2.03; C16 1.25 3.34 2.83; H17 0.47 3.87 2.25; H18 0.75 2.92 3.72; H19 1.99 4.09 3.17; Al(s) 1.65 -0.81 0.06; Al(s) -1.44 1.07 0.09; Al(s) 1.27 1.92 0.29; Al(s) -0.95 -1.64 0.16"}}, "run_times": ["a search for a fragment's poses with the learned potential PET-MAD (109 atoms): 897 s on 16 vCPUs (Intel Xeon).", "a search for a step's saddles with the learned potential PET-MAD (109 atoms): 1,068 s on 16 vCPUs (Intel Xeon).", "rev-vdW-DF2 search for a saddle and its ends in our DFT code, with the learned potential PET-MAD choosing the steps (109 atoms): 899 s on 16 vCPUs (AMD EPYC).", "rev-vdW-DF2 relaxation of a slab in our DFT code (90 atoms): 31 s on 16 vCPUs (AMD EPYC).", "rev-vdW-DF2 single point on a slab in our DFT code, with a search for lower electronic states, 3 runs (90 to 109 atoms): 22 to 587 s each on 16 vCPUs (AMD EPYC, Intel Xeon).", "r²SCAN+rVV10 single point on a slab in our DFT code, with a search for lower electronic states, 2 runs (90 to 109 atoms): 209 to 327 s each on 16 vCPUs (Intel Xeon).", "optB88-vdW single point on a slab in our DFT code, with a search for lower electronic states, 2 runs (90 to 109 atoms): 42 to 123 s each on 16 vCPUs (AMD EPYC, Intel Xeon).", "RPBE single point on a slab in our DFT code, with a search for lower electronic states, 2 runs (90 to 109 atoms): 46 to 205 s each on 16 vCPUs (AMD EPYC, Intel Xeon).", "searches for saddles and their ends with a learned potential, and not DFT (109 atoms): 28 s on one shared H100.", "rev-vdW-DF2 force constants of an adsorbate by finite differences in our DFT code, 4 runs (109 atoms): 498 to 1,404 s each on 16 vCPUs (AMD EPYC, Intel Xeon)."]}